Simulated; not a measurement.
{"formula": "AgMg2InS4", "space_group": "I-42m", "property": "point defect", "of": {"defect": "Zn on In's site"}, "method": {"name": "r²SCAN supercell at one k-point, searched from several starting structures in PBEsol, corrected for its size, and set against HSE06's band edges", "program": "VASP 6.6.1, with our DFT code for the band edges and the permittivity, and pydefect 0.10.1 for the correction", "known_error": "Twenty-four acceptors' levels were 0.26 eV from measured ones on average, and mostly too deep; formation energies were 0.5 eV off for Schottky and Frenkel pairs, nearly all in halides, and a like calculation of neutral oxygen vacancies was 0.8 eV off."}, "notes": ["Charges from +1 to −1 were calculated, in a supercell of 48 atoms whose images lie 10.8 Å apart. There, at one mean-value k-point, away from Γ, VASP relaxed ten defect structures with PBEsol, and then, with r²SCAN, the best at each charge that the defect held. A relaxation stops, often at its first step in the second functional, once it is predicted to gain under 4 meV more in the first or 8 meV in the second, and that gain is counted. One that runs out of steps may have up to 50 meV left. The size correction (after Kumagai and Oba) uses a static permittivity of 7.4 to 7.6 by axis.", "This Zn has no valence electron left to give once the defect's charge is −1, so at +1 the further holes are on the host's atoms. Only the nearest neighbours are listed, so longer bonds may be left out. HSE06 often makes so wide a gap too narrow, by a few tenths of an eV or, in the widest, by over 2 eV, so levels may lie further from one edge or both than is given, and one just inside the true gap may be missed. The edges' error also passes into the formation energies of charged states, and of those with a shallow or localised carrier.", "The remaining notes are on the crystal's structure and ground state.", "r²SCAN puts Cu's and Ag's filled d levels too high, so such a compound's gap is typically 0.6 to 1.1 eV too narrow, and can close."], "caution": "Some of these results are doubtful; see the notes after them.", "values": {"host_band_gap_eV": 2.82, "stable_charges": [1, -1], "further_charges_may_be_stable": true, "transition_levels": [{"charges": "+1/-1", "above_valence_band_eV": 0.58, "below_conduction_band_eV": 2.24}], "formation_energy_with_fermi_level_at_valence_band_top_eV": {"+1": 0.79, "-1": 1.95}, "formation_energy_with_fermi_level_in_mid_gap_eV": 0.54, "growth_for_these_energies": {"favours_the_defect": "most", "chemical_potentials_from_elements_at_0_K_eV": {"Zn": -1.93, "In": -2.06}, "in_equilibrium_with": ["the phases into which the crystal would decompose, in its place", "solid AgInS₂ from the Materials Project", "solid AgS₂ (structure by analogy)", "solid Ag₂S from the Materials Project", "solid ZnS from the Materials Project"]}}, "structure": {"cell": {"a": 5.797, "c": 11.238}, "sites": [["Ag", "2a", 0, 0, 0], ["Mg", "4d", 0, 0.5, 0.25], ["In", "2b", 0, 0, 0.5], ["S", "8i", 0.2429, 0.2429, 0.3698]], "relaxed_in": "r²SCAN", "starting_structure": "a calculated one from the Alexandria database"}, "ground_state": {"method": "r²SCAN", "program": "our DFT code", "energy_above_hull_meV_per_atom": 15, "magnetic_order": "none"}, "notes_on_the_results": {"notes": ["Aligned by the mean electrostatic potential, HSE06's valence-band top lies 0.49 eV below r²SCAN's, and its conduction-band bottom 0.12 eV above r²SCAN's, whose gap is 2.21 eV with the supercell's settings. Unless it is said below, a deep level stays put while those edges move, so its depth changes by that edge's shift.", "The level (+1/−1) is where those two charges cross, but the charge 0 may be stable between them, since the search for a trapped hole found only one that has at most a quarter of its orbital on any one atom, and whose depth this method can't give. Such a carrier can still be a small polaron that one atom shares with its neighbours. By r²SCAN or r²SCAN+rVV10, with the self-interaction taken out, most that we examined had over two thirds of their orbital on seven atoms. The charge of +1 may not be stable at all, since the state at a charge of 0 may lie lower.", "At a charge of −1, it has 4 S at 2.35 Å, where In had 4 S at 2.47 Å. At a charge of +1, it has 4 S at 2.22 to 2.51 Å, where In had 4 S at 2.47 Å, and lies 0.6 Å off the site, and 2 S atoms have moved 0.9 to 1.0 Å off their sites, and two S have formed a bond of 2.12 Å.", "These energies put the crystal 15 meV per atom above its competing phases of other formulas, which is within the functional's error, so it is taken as level with them, which narrows the chemical potentials' range or fixes them.", "These further numbers aren't settled. A state at a charge of 0 isn't counted, since a carrier might trap itself more deeply. If it is counted, then by r²SCAN's own states, at +1, 0 and −1, the metastable (0/−1) lies 0.32 eV above the valence-band top. A carrier in a wide orbital is counted from its band edge there, and moves with it from r²SCAN to HSE06. The energy of a hole in a wide orbital depends on the cell. At its one k-point, the perfect crystal's highest filled level lies 0.04 eV below the valence-band top. At a charge of 0 the search for a trapped hole found one that is bound by 0.71 eV, but only 24% of it lies on its leading atom. The distortion that traps the hole costs 0.33 eV, so that its light would peak at 1.77 eV.", "With the Fermi level less than 0.87 eV below the conduction-band bottom its energy is below zero, so it would form until it had pushed the Fermi level back."]}, "run_times": {"this_property": ["Our DFT code, r²SCAN single point (8 atoms, 75 k-points): 7 s on 4 vCPUs (AMD EPYC).", "Our DFT code, HSE06 single point (8 atoms, 75 k-points): 27 s on 16 vCPUs (AMD EPYC).", "Our DFT code, r²SCAN single point with band energies (8 atoms, 5×5×5 k-mesh, bands at 4 k-points): 8 s on 4 vCPUs (AMD EPYC).", "Our DFT code, r²SCAN DFPT Γ-point phonons, permittivity and Born charges with their ground state (8 atoms, 75 k-points, further k-points of its own for the field's response): 19 s on 16 vCPUs (AMD EPYC).", "pydefect, finite-size charge corrections, 15 runs: 2 to 3 s each on 4 vCPUs (AMD EPYC), summing to 36 s.", "Its runs, timed or not, include those on the perfect crystal, and any on an element, but not those behind its hull of competing phases."]}}